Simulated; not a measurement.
{"material": "amorphous SiO₂/largely crystalline HfO₂ with an oxide layer of Po, at 10.9×10¹⁴ cations/cm²", "family": "thinner and thicker dipole layers between amorphous silica and largely crystalline hafnia", "design": {"dopant": "Po", "codopant": null, "share": 50, "cations": 12}, "added_cations_1e14_per_cm2": {"Po": 10.88}, "method": "Learned potentials made this structure. NEP89 quenched the two films, and PET-MAD relaxed them, and then, with every mass set to 25 u, melted the middle of the stack at 5000 K, held it at 3200 K for 4.5 ps, cooled it to 1400 K in 9 ps and then to 100 K, and relaxed it. r²SCAN at 500 eV (PAW, Γ point, dipole correction) then relaxed it for up to 12 steps, towards 0.12 eV/Å. Atoms tagged 0 stayed where the potentials put them, and those tagged 2 moved as one body. The undoped stacks' and crystalline oxides' values were calculated beforehand in the DFT code, with the same PAW files. A threshold shift is the vacuum step of a blank, which is the same stack with a layer of HfO₂, less this stack's. The blank's layer has as many cations as this one. What HSE06 adds to the blank is taken from a blank with eight. No cell was tested for whether bonds still join the silica to the hafnia.", "check_against_measurements": "At this dose the method failed its check. With La, Al and Y, mean shifts from the blank were 0.37 V off, where predicting no shift gives 0.29, though the three came out in the measured order. From the stack with no layer, which wasn't the check's zero, they were 0.20 V off. The measured values were interpolated or scaled from other doses, and the other elements and quantities are unchecked at this one. No measured shift was compared for Po.", "limits": "There is no silicon channel, gate metal or fixed charge, and the layer was put at the interface by hand. The potentials have no explicit long-range electrostatics. PET-MAD's energies favour large dipoles more than r²SCAN's do, so it probably exaggerates differences between layers. The slab's free faces can set its gap. The melt's height is fixed by an assumed volume for each oxide, which the added thickness mostly repeats.", "note": "This is one small glass. Its step scatters from glass to glass by 0.6 to 1.2 V, depending on the layer, so only the mean of many is a prediction. A state's shares are as the DFT code divides it among the atoms, and another division would give other shares.", "zero_of_the_shifts": "The blank only adds HfO₂ to HfO₂, which should shift nothing, yet its vacuum step lies 0.41 ± 0.05 V from that of the stack with no layer, for an unknown cause. So the zero of these shifts is unsure by about that much, and those from the blank were mostly more negative than the measured ones.", "threshold_shift_of_all_cells_V": {"mean": -0.994, "standard_error": 0.062, "cells": 125, "mean_from_the_stack_with_no_layer": -0.578}, "r2SCAN": {"vacuum_step_hafnia_less_silica_eV": 0.139, "slab_gap_eV": 2.872, "highest_filled_state_shares": {"Si": 0.0, "O": 0.96, "Hf": 0.04, "Po": 0.01}, "lowest_empty_state_shares": {"Si": 0.01, "O": 0.47, "Hf": 0.02, "Po": 0.5}, "threshold_shift_V": -2.367, "largest_force_left_eV_per_angstrom": 0.502, "dopants": {"Po": {"effective_coordination_number": 3.86, "oxygen_bond_angstrom": 2.097, "share_of_its_oxygens_on_Si": 0.3, "share_of_its_oxygens_on_Hf": 0.49}}, "Si_O_Si_bridges": 41, "oxygens_on_one_Si": 14, "O_O_bonds": 0}, "structure_from_the_learned_potentials": {"cell_angstrom": [10.5, 10.5, 31.0], "elements": "Si O O O O O O Si O Si O O Si O Si Si O O O O O O O Si O Si Si Si O Si O O Si O Si O O O Si Si O O O O O O Si Si O O O O O O Si Si O O O O O Si Si O O O O Si O Si O Si O Hf Hf O Hf Hf Hf O O Hf Hf O O Hf Hf O Hf O O O O O O O Hf O Hf Hf O O O Hf O O O O O O Hf O O Hf O O O Hf O O O Hf O O O Hf O Hf O O O O O O O Hf Hf O Hf Hf O O O O O Po O O O O Po O Po O Po O O O Po O O O O Po Po O O O Po Po O O Po Po O O O Po O O", "tags": "000101010101000101100110101010011100000101101001111000110010110010111110122221212221221211212122211112212211221111111222222112211121212112212111111111111111111111111111111111111111", "positions_angstrom": [[4.192, 7.309, 6.236], [10.113, 2.678, 6.912], [5.676, 0.878, 5.114], [8.602, 3.76, 12.355], [7.445, 2.252, 6.619], [2.46, 4.706, 10.553], [2.158, 2.069, 6.39], [5.761, 9.482, 11.272], [2.629, 6.923, 6.008], [1.257, 3.754, 10.13], [1.363, 6.406, 8.336], [2.825, 7.18, 10.556], [7.486, 5.762, 8.57], [6.693, 7.176, 8.457], [5.198, 10.013, 5.933], [9.156, 0.223, 9.506], [8.448, 8.192, 6.369], [7.807, 5.164, 10.09], [9.638, 8.769, 12.627], [10.499, 6.681, 5.968], [5.989, 3.708, 5.246], [7.924, 2.479, 14.738], [1.992, 8.967, 8.911], [3.377, 1.341, 7.186], [4.926, 9.637, 12.625], [1.363, 6.176, 6.708], [1.843, 10.48, 9.464], [5.959, 2.256, 5.996], [5.978, 0.384, 10.434], [1.162, 3.162, 7.072], [6.44, 9.789, 6.954], [10.292, 4.416, 10.321], [1.616, 7.522, 9.54], [0.254, 0.255, 9.227], [8.837, 1.728, 7.216], [5.156, 6.067, 5.876], [8.263, 9.516, 8.772], [6.666, 4.734, 7.616], [5.213, 7.354, 9.074], [3.842, 2.662, 16.647], [4.788, 8.552, 5.329], [10.449, 3.508, 17.657], [4.828, 5.897, 9.743], [4.737, 2.256, 7.096], [8.904, 0.304, 11.092], [1.644, 3.34, 8.627], [6.424, 5.077, 6.022], [8.438, 9.762, 12.254], [2.27, 0.129, 11.042], [4.138, 5.555, 12.319], [5.829, 8.454, 15.117], [8.926, 6.031, 7.886], [8.643, 1.626, 8.824], [3.774, 10.405, 6.602], [9.118, 3.192, 13.869], [9.012, 4.883, 11.207], [4.245, 7.67, 7.833], [7.83, 5.786, 5.521], [5.13, 8.522, 10.151], [1.404, 4.589, 6.385], [1.276, 2.487, 11.128], [10.459, 7.458, 12.13], [8.938, 6.659, 6.376], [8.978, 0.225, 6.604], [2.572, 1.788, 13.304], [2.813, 1.052, 8.683], [0.346, 7.666, 10.549], [2.526, 1.606, 11.709], [3.844, 2.285, 10.998], [3.605, 5.784, 10.851], [7.235, 8.888, 11.626], [8.029, 9.513, 7.162], [7.615, 3.343, 18.266], [9.528, 1.628, 25.46], [4.28, 9.461, 24.359], [0.782, 8.022, 25.883], [6.029, 1.626, 25.46], [4.312, 3.233, 20.123], [9.528, 6.877, 25.459], [4.22, 9.765, 22.273], [2.53, 8.345, 24.066], [7.778, 9.464, 24.362], [2.53, 6.874, 25.456], [4.278, 4.47, 22.207], [0.776, 5.582, 25.825], [0.779, 4.211, 24.357], [9.502, 5.753, 21.722], [7.774, 5.584, 25.832], [2.63, 0.669, 21.737], [0.866, 6.958, 21.78], [7.78, 2.776, 25.886], [7.225, 5.095, 15.239], [6.03, 3.097, 24.071], [2.649, 9.71, 20.312], [7.78, 8.025, 25.886], [4.278, 8.022, 25.885], [7.778, 4.214, 24.36], [4.223, 1.865, 21.887], [5.948, 8.686, 17.257], [5.968, 0.776, 21.804], [9.36, 9.883, 20.097], [2.529, 3.094, 24.065], [4.277, 2.773, 25.884], [4.395, 8.509, 20.586], [7.774, 0.335, 25.835], [9.517, 0.375, 23.875], [7.756, 1.768, 21.984], [3.068, 8.724, 15.145], [0.782, 2.773, 25.884], [2.525, 0.37, 23.874], [2.548, 5.633, 21.693], [6.033, 7.289, 20.181], [4.206, 6.992, 21.955], [2.825, 10.483, 18.308], [2.79, 7.106, 19.866], [0.711, 4.568, 22.24], [6.048, 9.743, 20.612], [0.78, 9.461, 24.358], [9.528, 8.349, 24.071], [6.024, 0.374, 23.874], [0.776, 0.332, 25.827], [4.279, 4.212, 24.357], [2.526, 5.62, 23.873], [7.953, 9.696, 22.262], [2.632, 4.378, 20.166], [6.029, 6.874, 25.459], [6.023, 5.623, 23.873], [5.958, 5.866, 21.737], [0.634, 9.66, 22.139], [1.996, 8.624, 17.603], [4.28, 0.331, 25.83], [1.195, 6.581, 16.064], [6.03, 8.347, 24.071], [9.318, 1.998, 20.056], [9.517, 5.624, 23.874], [7.613, 3.209, 20.417], [9.471, 0.673, 21.739], [9.529, 3.098, 24.071], [2.529, 1.625, 25.457], [7.691, 8.456, 20.637], [4.279, 5.58, 25.829], [7.749, 6.928, 22.036], [7.834, 4.411, 22.161], [2.371, 3.177, 15.994], [9.401, 7.279, 20.22], [4.312, 7.721, 13.771], [1.098, 7.319, 13.267], [9.771, 9.173, 16.775], [7.298, 7.188, 16.888], [4.187, 5.852, 15.008], [8.865, 0.0, 17.882], [9.922, 4.346, 14.699], [8.888, 4.743, 17.796], [6.028, 1.964, 20.104], [0.762, 2.57, 19.467], [4.532, 9.409, 18.554], [9.157, 4.719, 19.919], [6.088, 2.258, 12.76], [5.829, 2.335, 10.839], [7.497, 9.094, 18.563], [6.255, 6.591, 13.391], [0.846, 1.622, 21.567], [5.039, 2.881, 15.523], [0.656, 8.449, 20.393], [5.493, 4.61, 14.114], [9.396, 6.207, 12.069], [0.815, 0.778, 18.418], [4.639, 7.119, 17.409], [6.512, 0.97, 14.635], [1.052, 8.384, 15.295], [7.005, 0.02, 16.464], [2.939, 1.596, 19.729], [2.769, 6.637, 17.773], [7.64, 7.087, 14.907], [5.969, 4.52, 20.245], [8.028, 10.486, 13.623], [3.646, 1.062, 16.884], [1.484, 3.483, 14.176], [10.413, 2.162, 13.698], [4.124, 3.41, 18.045]]}, "structure_after_r2SCAN": {"cell_angstrom": [10.5, 10.5, 31.0], "elements": "Si O O O O O O Si O Si O O Si O Si Si O O O O O O O Si O Si Si Si O Si O O Si O Si O O O Si Si O O O O O O Si Si O O O O O O Si Si O O O O O Si Si O O O O Si O Si O Si O Hf Hf O Hf Hf Hf O O Hf Hf O O Hf Hf O Hf O O O O O O O Hf O Hf Hf O O O Hf O O O O O O Hf O O Hf O O O Hf O O O Hf O O O Hf O Hf O O O O O O O Hf Hf O Hf Hf O O O O O Po O O O O Po O Po O Po O O O Po O O O O Po Po O O O Po Po O O Po Po O O O Po O O", "tags": "000101010101000101100110101010011100000101101001111000110010110010111110122221212221221211212122211112212211221111111222222112211121212112212111111111111111111111111111111111111111", "positions_angstrom": [[4.192, 7.309, 6.236], [10.113, 2.678, 6.912], [5.676, 0.878, 5.114], [8.604, 3.824, 12.264], [7.445, 2.252, 6.619], [2.342, 4.762, 10.527], [2.158, 2.069, 6.39], [5.761, 9.62, 11.12], [2.629, 6.923, 6.008], [1.176, 3.782, 10.093], [1.363, 6.406, 8.336], [2.801, 7.211, 10.526], [7.486, 5.762, 8.57], [6.693, 7.176, 8.457], [5.198, 10.013, 5.933], [9.172, 0.225, 9.485], [8.448, 8.192, 6.369], [7.732, 5.153, 10.07], [9.604, 8.782, 12.589], [10.499, 6.681, 5.968], [5.989, 3.708, 5.246], [7.773, 2.592, 14.544], [2.011, 8.986, 8.86], [3.377, 1.341, 7.186], [4.913, 9.879, 12.443], [1.363, 6.176, 6.708], [1.822, 10.485, 9.43], [5.959, 2.256, 5.996], [5.931, 0.433, 10.132], [1.162, 3.162, 7.072], [6.44, 9.789, 6.954], [10.223, 4.465, 10.207], [1.6, 7.559, 9.505], [0.251, 0.259, 9.128], [8.837, 1.728, 7.216], [5.156, 6.067, 5.876], [8.263, 9.516, 8.772], [6.666, 4.734, 7.616], [5.213, 7.354, 9.074], [3.752, 2.933, 16.246], [4.788, 8.552, 5.329], [10.356, 3.67, 17.176], [4.777, 5.883, 9.693], [4.737, 2.256, 7.096], [8.995, 0.346, 11.068], [1.644, 3.34, 8.627], [6.424, 5.077, 6.022], [8.448, 9.83, 12.204], [2.176, 0.164, 11.013], [4.074, 5.478, 12.222], [5.806, 8.63, 14.752], [8.926, 6.031, 7.886], [8.643, 1.626, 8.824], [3.774, 10.405, 6.602], [9.033, 3.287, 13.789], [8.98, 4.933, 11.143], [4.245, 7.67, 7.833], [7.83, 5.786, 5.521], [5.108, 8.501, 10.159], [1.404, 4.589, 6.385], [1.168, 2.536, 11.108], [10.465, 7.496, 12.05], [8.938, 6.659, 6.376], [8.978, 0.225, 6.604], [2.507, 1.894, 13.238], [2.813, 1.052, 8.683], [0.303, 7.752, 10.452], [2.443, 1.65, 11.66], [3.743, 2.32, 10.923], [3.536, 5.787, 10.78], [7.23, 9.036, 11.5], [8.029, 9.513, 7.162], [7.52, 3.572, 17.721], [9.408, 1.859, 24.918], [4.16, 9.692, 23.817], [0.661, 8.253, 25.342], [5.909, 1.857, 24.919], [4.21, 3.485, 19.699], [9.408, 7.108, 24.917], [4.092, 10.008, 21.733], [2.41, 8.576, 23.525], [7.658, 9.695, 23.82], [2.409, 7.105, 24.914], [4.14, 4.691, 21.624], [0.655, 5.813, 25.284], [0.659, 4.442, 23.816], [9.395, 5.993, 21.192], [7.654, 5.815, 25.291], [2.49, 0.896, 21.239], [0.77, 7.216, 21.284], [7.66, 3.007, 25.344], [7.308, 5.262, 14.921], [5.909, 3.328, 23.529], [2.508, 9.922, 19.802], [7.66, 8.257, 25.345], [4.158, 8.254, 25.343], [7.657, 4.445, 23.818], [4.087, 2.101, 21.393], [5.902, 8.884, 16.899], [5.848, 1.02, 21.289], [9.306, 10.141, 19.561], [2.409, 3.325, 23.524], [4.157, 3.004, 25.343], [4.298, 8.757, 20.079], [7.654, 0.566, 25.293], [9.397, 0.606, 23.333], [7.633, 2.014, 21.448], [3.092, 8.835, 14.872], [0.661, 3.004, 25.342], [2.404, 0.601, 23.332], [2.409, 5.881, 21.176], [5.935, 7.54, 19.646], [4.098, 7.228, 21.421], [2.717, 10.717, 17.837], [2.628, 7.326, 19.36], [0.6, 4.79, 21.661], [5.947, 9.976, 20.12], [0.659, 9.692, 23.816], [9.407, 8.58, 23.529], [5.904, 0.605, 23.333], [0.655, 0.563, 25.286], [4.159, 4.443, 23.816], [2.405, 5.851, 23.331], [7.879, 9.942, 21.717], [2.507, 4.681, 19.562], [5.909, 7.105, 24.918], [5.903, 5.854, 23.331], [5.863, 6.111, 21.208], [0.534, 9.905, 21.598], [1.891, 8.884, 17.198], [4.159, 0.562, 25.288], [1.153, 6.683, 15.991], [5.91, 8.578, 23.529], [9.204, 2.221, 19.52], [9.396, 5.855, 23.332], [7.497, 3.449, 19.877], [9.362, 0.928, 21.239], [9.408, 3.33, 23.529], [2.409, 1.856, 24.916], [7.605, 8.687, 20.132], [4.158, 5.812, 25.287], [7.632, 7.172, 21.524], [7.714, 4.66, 21.604], [2.294, 3.554, 15.683], [9.312, 7.523, 19.703], [4.273, 7.863, 13.536], [1.128, 7.283, 13.099], [9.727, 9.408, 16.384], [7.276, 7.375, 16.512], [4.279, 6.037, 14.78], [8.869, 0.277, 17.505], [9.871, 4.487, 14.539], [8.823, 4.94, 17.273], [5.89, 2.214, 19.589], [0.657, 2.83, 18.999], [4.429, 9.688, 18.068], [9.095, 4.933, 19.388], [6.222, 2.433, 12.275], [5.667, 2.391, 10.448], [7.454, 9.359, 18.11], [6.256, 6.736, 13.043], [0.731, 1.882, 21.06], [4.924, 3.081, 15.098], [0.598, 8.666, 19.864], [5.543, 4.77, 13.81], [9.351, 6.281, 11.95], [0.677, 1.012, 17.935], [4.58, 7.29, 17.138], [6.358, 1.096, 14.338], [1.069, 8.551, 15.299], [6.744, 0.255, 16.126], [2.814, 1.856, 19.22], [2.846, 6.471, 17.46], [7.611, 7.26, 14.566], [5.859, 4.774, 19.706], [7.967, 10.54, 13.552], [3.506, 1.348, 16.431], [1.356, 3.627, 13.91], [10.323, 2.24, 13.684], [4.063, 3.746, 17.59]]}, "run_times": ["melt and quench of 2 cells with the learned potential PET-MAD, 64 runs (180 atoms): 2,282 to 5,614 s each on 4 vCPUs (AMD EPYC, Intel Xeon).", "r²SCAN relaxation, 125 runs (180 atoms): 620 to 2,383 s each on 16 vCPUs (AMD EPYC, Intel Xeon).", "HSE06 single point, 4 runs (180 atoms): 995 to 1,113 s each on 16 vCPUs (AMD EPYC)."]}